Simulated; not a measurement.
{"formula": "HfS2", "space_group": "Fd-3m", "property": "Seebeck coefficient against doping and temperature", "of": {"carriers": "electrons"}, "method": {"name": "Boltzmann equation at a constant relaxation time, on HSE06's bands with spin–orbit coupling, as our own script fitted them to its levels and r²SCAN's", "program": "The DFT code and BoltzTraP2 26.3.1", "known_error": "In our tests on 16 doped crystals with gaps under 1 eV in r²SCAN, it missed 66 measured coefficients by 20 μV/K in the median, and nine in ten by under 70."}, "notes": ["BoltzTraP2 interpolated the bands from 38 k-points that symmetry leaves distinct, and misses further points near the edges by about 1 meV.", "Each mass is that of one parabolic band with as many electrons and the same conductivity or Seebeck coefficient.", "While one sign of carrier conducts, the coefficient depends on how the relaxation time changes with energy, and not on its length. The second set of values has scattering in proportion to the density of states, which in doped crystals missed measurements by more, nearly always falling short, and sometimes had the wrong sign.", "The highest power factor is sought among the dopings of 10¹⁷ to 10²¹ per cm³ that give the coefficient the carriers' own sign, and leave the Fermi level within 0.5 eV of the gap.", "Doping only moves the Fermi level in the static crystal's bands, which is crude at 10²¹ per cm³. Phonon drag and polarons are left out, and whether the crystal can be so doped or so heated isn't calculated."], "values": {"net_doping_per_cm3": [1e+18, 1e+19, 1e+20, 1e+21], "seebeck_coefficient_microvolt_per_K": {"300 K": [-420, -229, -80, -24], "600 K": [-515, -319, -144, -48], "900 K": [-574, -377, -192, -70]}, "seebeck_coefficient_with_scattering_by_density_of_states_microvolt_per_K": {"300 K": [-365, -179, -46, -5], "600 K": [-457, -262, -92, -12], "900 K": [-510, -314, -131, -20]}, "conductivity_over_relaxation_time_1e18_per_ohm_m_s": {"300 K": [0.076, 0.75, 6.8, 48], "600 K": [0.07, 0.69, 6.5, 47], "900 K": [0.065, 0.64, 6.1, 46]}, "undoped_seebeck_coefficient_microvolt_per_K": {"900 K": -373}, "undoped_seebeck_coefficient_with_scattering_by_density_of_states_microvolt_per_K": {"900 K": -704}, "undoped_conductivity_over_relaxation_time_1e18_per_ohm_m_s": {"900 K": 0.0017}, "undoped_carriers_of_each_sign_per_cm3": {"900 K": 1.9e+16}, "fermi_level_above_the_conduction_band_bottom_eV": {"300 K": [-0.06, 0.01, 0.13, 0.48], "600 K": [-0.18, -0.06, 0.1, 0.47], "900 K": [-0.32, -0.14, 0.07, 0.45]}, "conductivity_mass_in_electron_masses": {"300 K": [0.37, 0.38, 0.41, 0.59], "600 K": [0.4, 0.41, 0.43, 0.6], "900 K": [0.44, 0.44, 0.46, 0.61]}, "seebeck_mass_in_electron_masses": {"300 K": [0.57, 0.57, 0.6, 0.8], "600 K": [0.59, 0.59, 0.62, 0.8], "900 K": [0.62, 0.62, 0.65, 0.8]}, "highest_power_factor_over_relaxation_time_1e10_W_per_m_K2_s": {"300 K": 4.8, "600 K": 13, "900 K": 25}, "doping_at_that_power_factor_per_cm3": {"300 K": 4e+19, "600 K": 1e+20, "900 K": 3e+20}, "seebeck_coefficient_at_that_power_factor_microvolt_per_K": {"300 K": -129, "600 K": -132, "900 K": -126}, "gap_of_these_bands_eV": 1.37}, "structure": {"origin_choice": 2, "cell": {"a": 10.359}, "sites": [["Hf", "16c", 0, 0, 0], ["S", "32e", 0.246, 0.246, 0.246]], "relaxed_in": "r²SCAN", "starting_structure": "a calculated one from the Alexandria database"}, "ground_state": {"method": "r²SCAN", "program": "dft", "energy_above_hull_meV_per_atom": 9, "magnetic_order": "none"}, "notes_on_the_results": {"notes": ["The bands are r²SCAN's, corrected by a fit to HSE06's own levels at 33 k-points. Near the edges the fit misses a point that is left out of it by about 1 meV, on average.", "The bands have a gap of 1.37 eV, against a gap of 0.90 eV in r²SCAN with spin–orbit coupling.", "Within 0.3 eV of their bottom, the conduction bands have minima at Γ (one valley, shared by 2 bands).", "The undoped values hang on the gap, and the coefficient above all on the assumption that electrons and holes have the same relaxation time. At 900 K they hold only for a perfect crystal, since a real one's defects can outnumber so few carriers. At 300 and 600 K the gap is too wide for the sums to give them.", "The remaining notes are on the crystal's structure and ground state.", "The crystal lies 9 meV per atom above another structure of this formula, one from the Materials Project in space group P-3m1.", "At its size, the gap in r²SCAN is typically 20 to 40% too narrow, by our tests, and can be under half the real one."]}, "run_times": {"this_property": ["r²SCAN+SOC single point with band energies, 3 runs (12 atoms, 4×4×4 k-mesh): from 11 s (bands at 10 k-points) to 26 s (bands at 42 k-points) on 16 vCPUs (AMD EPYC), summing to 48 s.", "r²SCAN+SOC single point with band energies (12 atoms, 4×4×4 k-mesh, bands at 3 k-points): 37 s on 4 vCPUs (AMD EPYC).", "Gaussian-process model of a hybrid's correction to the bands, 3 runs: 1 s each on 4 vCPUs (AMD EPYC), summing to 3 s.", "HSE06+SOC single point with band energies, 3 runs (12 atoms, 16 k-points, light settings): from 1.9 min (bands at 9 k-points) to 2.8 min (bands at 12 k-points) on 16 vCPUs (AMD EPYC), summing to 7.4 min.", "BoltzTraP2, band interpolation and Boltzmann transport (12 atoms, 7 bands, 38 irreducible k-points): 3 s on 4 vCPUs (AMD EPYC).", "BoltzTraP2, band interpolation and search for valleys (12 atoms, 7 bands, 38 irreducible k-points): 2 s on 4 vCPUs (AMD EPYC).", "Together these used 2.2 vCPU-hours."]}}